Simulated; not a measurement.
{"formula": "Na2PdO2", "space_group": "Immm", "property": "point defect", "of": {"defect": "O vacancy"}, "method": {"name": "DD-RSH-CAM supercell at one k-point, with the atoms held where r²SCAN left them after a search in PBEsol, and corrected for its size", "program": "VASP 6.6.1, with our DFT code for the band gap and the permittivities, and pydefect 0.10.1 for the correction", "known_error": "Seven anion vacancies' levels were 0.2 eV from measured ones on average."}, "notes": ["Charges from +2 to −2 were calculated, in a supercell of 60 atoms whose images lie 9.5 Å apart. There, at one mean-value k-point, away from Γ, VASP relaxed nine defect structures with PBEsol, and then, with r²SCAN, the best at each charge that the defect held. A relaxation stops, often at its first step in the second functional, once it is predicted to gain under 4 meV more in the first or 8 meV in the second, and that gain is counted. One that runs out of steps may have up to 50 meV left. The size correction (after Kumagai and Oba) uses a static permittivity of 5.4 to 10.6 by axis.", "VASP then ran DD-RSH-CAM on three of the defect's structures and on the perfect cell, with the atoms held. Those are the states that were stable in r²SCAN or might become so, and the hybrid hasn't tested any other charge. The valence-band top is the perfect cell's highest level, moved by r²SCAN's step from its k-point to the true top, and the gap of 4.9 eV is DD-RSH-CAM's by our DFT code. DD-RSH-CAM's share of exact exchange falls from 100% at short range to 24% at long range, which is the inverse of the crystal's electronic permittivity, and is half way between at 0.4 Å. Where a band edge is made of d levels whose shell isn't full, DD-RSH-CAM's gap can be far too wide: by 1 to 3 eV in the monoxides from MnO to NiO (Liu et al., 2020, J. Phys.: Condens. Matter 32, 015502). In our tests it is 0.7 eV too wide in TiO₂, whose shell is empty, and in LiCoO₂, whose cobalt has no moment, it is 6.5 eV where HSE06 gives 4.2.", "The remaining notes are on the crystal's structure and ground state.", "In our tests on compounds of Rh, Ir, Pd, Pt or Au with oxygen or a halogen, the gap in r²SCAN was typically 30 to 50% narrower than HSE06's, which may itself be too wide."], "structure": {"cell": {"a": 3.071, "b": 4.549, "c": 9.63}, "sites": [["Na", "4i", 0, 0, 0.3201], ["Pd", "2a", 0, 0, 0], ["O", "4j", 0.5, 0, 0.14]], "relaxed_in": "r²SCAN", "starting_structure": "a calculated one, made by putting other elements into a structure from the Materials Project or the Crystallography Open Database and relaxing it with the learned potential PET-OMat"}, "values": {"host_band_gap_eV": 4.86, "stable_charges": [0, -1], "transition_levels": [{"charges": "0/-1", "above_valence_band_eV": 3.3, "below_conduction_band_eV": 1.55}]}, "ground_state": {"method": "r²SCAN", "program": "our DFT code", "energy_above_hull_meV_per_atom": 0, "magnetic_order": "none"}, "notes_on_the_results": {"notes": ["As the Fermi level rises through the gap, the defect's charge goes from 0 to −1. (0/−1) lies 3.30 eV above the valence-band top and 1.55 eV below the conduction-band bottom. No positive state was found to be stable in the gap.", "Counting from the valence-band top, the study from r²SCAN's energies, in HSE06's gap of 3.1 eV, has (0/−1) at 2.34 eV. That puts (0/−1) 0.77 eV below HSE06's conduction-band bottom.", "At a charge of 0, its 2 nearest Pd (at first 2.04 Å away) move about 0.1 Å inwards, and its 4 nearest Na (at first 2.31 Å away) move about 0.1 Å outwards. At a charge of −1, with one unpaired electron and 79% of the atoms' spin on two Pd, its 2 nearest Pd (at first 2.04 Å away) move about 0.15 Å inwards, and its 4 nearest Na (at first 2.31 Å away) move about 0.05 Å outwards."]}, "run_times": {"this_property": ["Our DFT code, r²SCAN DFPT permittivity and Born charges with their ground state (5 atoms, 240 k-points, further k-points of its own for the field's response): 21 s on 4 vCPUs (Intel Xeon).", "Our DFT code, RPA@r²SCAN dielectric matrix at one q-point with its ground state (5 atoms, 9 k-points, 604 empty bands, 150 eV screening cutoff): 6 s on 4 vCPUs (Intel Xeon).", "Our DFT code, DD-RSH-CAM single point (5 atoms, 135 k-points): 11 s on 16 vCPUs (AMD EPYC).", "Our DFT code, DD-RSH-CAM's screened stand-in single point with band energies (5 atoms, 135 k-points, bands at 7 k-points): 81 s on 16 vCPUs (Intel Xeon).", "Our DFT code, r²SCAN single point (5 atoms, 135 k-points): 7 s on 4 vCPUs (Intel Xeon).", "Our DFT code, HSE06 single point with band energies (5 atoms, 135 k-points, bands at 7 k-points): 34 s on 16 vCPUs (Intel Xeon).", "Our DFT code, r²SCAN single point with band energies (5 atoms, 384 k-points, bands at 4 k-points): 8 s on 4 vCPUs (Intel Xeon).", "Our DFT code, r²SCAN DFPT Γ-point phonons, permittivity and Born charges with their ground state (5 atoms, 240 k-points, further k-points of its own for the field's response): 12 s on 16 vCPUs (Intel Xeon).", "pydefect, finite-size charge corrections, 11 runs: 2 to 4 s each on 4 vCPUs (AMD EPYC), summing to 28 s.", "Its runs, timed or not, include those on the perfect crystal, and the semilocal search for the defect's structures."]}}